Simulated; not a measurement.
{"material": "amorphous SiO₂/largely crystalline HfO₂ with an oxide layer of 75% Zr and 25% Ta", "family": "dipole layers between amorphous silica and largely crystalline hafnia", "design": {"dopant": "Zr", "codopant": "Ta", "share": 25}, "added_cations_1e14_per_cm2": {"Ta": 1.81, "Zr": 5.44}, "method": "Learned potentials made this structure. NEP89 quenched the two films, and PET-MAD relaxed them, and then, with every mass set to 25 u, melted the middle of the stack at 5000 K, held it at 3200 K for 4.5 ps, cooled it to 1400 K in 9 ps and then to 100 K, and relaxed it. r²SCAN at 500 eV (PAW, Γ point, dipole correction) then relaxed it for up to 12 steps, towards 0.12 eV/Å. Atoms tagged 0 stayed where the potentials put them, and those tagged 2 moved as one body. The undoped stacks' and crystalline oxides' values were calculated beforehand in the DFT code, with the same PAW files. A threshold shift is the vacuum step of a blank, which is the same stack with a layer of HfO₂, less this stack's.", "check_against_measurements": "This method missed its check: for six elements, differences between mean shifts were 0.32 V off, where 0.25 was allowed and predicting no change gives 0.44. That supports a large change's direction, and not its size. The other quantities are unchecked. No measured shift was compared for Zr.", "limits": "There is no silicon channel, gate metal or fixed charge, and the layer was put at the interface by hand. The potentials have no explicit long-range electrostatics. PET-MAD's energies favour large dipoles more than r²SCAN's do, so it probably exaggerates differences between layers. The slab's free faces can set its gap. The melt's height is fixed by an assumed volume for each oxide, which the added thickness mostly repeats.", "note": "This is one small glass. Its step scatters from glass to glass by 0.6 to 1.2 V, depending on the layer, so only the mean of many is a prediction. A state's shares are as the DFT code divides it among the atoms, and another division would give other shares.", "zero_of_the_shifts": "The blank only adds HfO₂ to HfO₂, which should shift nothing, yet its vacuum step lies 0.26 ± 0.05 V from that of the stack with no layer, for an unknown cause. So the zero of these shifts is unsure by about that much, and those from the blank were mostly more negative than the measured ones. This layer's mean shift is negative from the blank and positive from the stack with no layer, so the calculation doesn't show which way it moves a threshold.", "threshold_shift_of_all_cells_V": {"mean": -0.126, "standard_error": 0.059, "cells": 127, "mean_from_the_stack_with_no_layer": 0.139}, "r2SCAN": {"vacuum_step_hafnia_less_silica_eV": -1.488, "slab_gap_eV": 4.224, "highest_filled_state_shares": {"O": 0.94, "Si": 0.0, "Hf": 0.05, "Zr": 0.0, "Ta": 0.01}, "lowest_empty_state_shares": {"O": 0.38, "Si": 0.0, "Hf": 0.19, "Zr": 0.09, "Ta": 0.33}, "threshold_shift_V": 0.471, "largest_force_left_eV_per_angstrom": 0.078, "dopants": {"Ta": {"effective_coordination_number": 5.53, "oxygen_bond_angstrom": 1.985, "share_of_its_oxygens_on_Si": 0.08, "share_of_its_oxygens_on_Hf": 0.75}, "Zr": {"effective_coordination_number": 4.51, "oxygen_bond_angstrom": 2.032, "share_of_its_oxygens_on_Si": 0.48, "share_of_its_oxygens_on_Hf": 0.44}}, "Si_O_Si_bridges": 39, "oxygens_on_one_Si": 17, "O_O_bonds": 0}, "structure_from_the_learned_potentials": {"cell_angstrom": [10.5, 10.5, 29.0], "elements": "O Si O O O Si Si Si Si O O Si O O O O Si O O O O O O Si O Si O O O O O Si O O O O Si O O Si O O Si O Si Si O O O Si Si Si Si O Si Si O Si O O O Si Si O O O O O O O O O O Hf O O O Hf Hf Hf O O O Hf O O O O Hf Hf Hf Hf O Hf Hf O O O O O Hf Hf O O O Hf Hf Hf O O O O O O O Hf O O O O O O O Hf O O Hf Hf Hf O O Hf O O O O Hf O O O O O O Hf Zr O O Ta O Zr O Zr O O Zr O O O O Zr Ta Zr O O O O O O O", "tags": "1001110111111100000110001101011101111010101110000101000111010000011100012222111221212111111121221122212122212222111211122112121221112211221122121111111111111111111111111", "positions_angstrom": [[4.994, 9.064, 12.336], [4.524, 10.298, 5.758], [1.972, 4.996, 6.304], [3.186, 0.119, 9.544], [5.268, 5.395, 13.038], [4.599, 4.038, 12.552], [3.104, 3.962, 6.875], [2.248, 5.663, 12.366], [5.971, 9.153, 11.041], [0.334, 7.763, 10.707], [5.232, 2.72, 13.24], [10.339, 7.246, 12.193], [8.839, 0.936, 12.08], [7.518, 2.556, 10.147], [4.598, 0.019, 7.396], [3.506, 0.895, 5.095], [0.924, 6.164, 6.77], [7.426, 4.479, 6.152], [9.435, 8.549, 8.468], [2.956, 6.906, 13.126], [3.618, 1.176, 11.89], [1.912, 10.171, 6.7], [0.801, 6.593, 8.339], [9.848, 1.529, 6.103], [0.674, 5.889, 12.598], [0.208, 10.394, 16.592], [3.828, 8.836, 5.534], [7.833, 3.162, 13.646], [4.62, 3.964, 6.207], [2.268, 2.451, 15.419], [4.503, 3.907, 10.938], [10.194, 7.367, 9.256], [3.237, 8.404, 8.053], [2.477, 2.675, 9.966], [8.825, 6.676, 12.214], [8.986, 7.713, 16.359], [2.607, 1.172, 10.627], [7.57, 10.186, 7.352], [3.948, 8.695, 14.678], [2.565, 8.672, 6.578], [6.592, 0.16, 11.076], [9.697, 3.078, 6.509], [6.54, 2.45, 14.217], [1.12, 0.756, 11.106], [7.876, 6.543, 10.9], [2.15, 1.126, 5.978], [9.974, 0.565, 7.416], [9.91, 5.659, 6.386], [6.497, 2.114, 6.739], [3.201, 4.118, 9.93], [7.138, 0.727, 6.168], [7.915, 1.068, 10.77], [8.919, 4.444, 6.857], [8.658, 4.427, 8.476], [4.135, 9.626, 8.681], [7.359, 4.039, 9.426], [5.269, 9.004, 9.592], [2.33, 3.959, 14.945], [6.092, 4.233, 8.354], [0.233, 2.211, 13.656], [2.488, 2.455, 6.874], [8.942, 10.105, 8.234], [6.124, 3.7, 6.81], [1.508, 7.546, 6.096], [8.492, 1.073, 5.323], [7.141, 5.114, 10.645], [8.748, 0.27, 9.653], [8.887, 6.538, 9.656], [3.309, 4.565, 8.34], [6.03, 0.002, 5.222], [0.724, 1.404, 5.246], [2.465, 5.325, 10.788], [3.677, 2.788, 22.087], [5.427, 3.904, 22.368], [0.18, 5.314, 21.886], [5.42, 5.275, 23.837], [8.937, 5.293, 15.357], [6.928, 0.658, 19.846], [7.077, 5.56, 19.754], [7.18, 1.321, 23.478], [7.177, 0.065, 21.896], [8.845, 4.118, 20.144], [1.926, 0.025, 23.85], [4.077, 0.061, 13.465], [7.174, 8.038, 22.079], [2.12, 10.208, 13.498], [2.612, 1.433, 19.064], [4.149, 0.788, 15.38], [8.849, 8.108, 18.587], [3.618, 10.261, 19.732], [0.002, 5.551, 19.711], [2.735, 1.193, 16.872], [3.665, 5.315, 21.886], [8.574, 3.057, 18.225], [8.93, 3.903, 22.371], [8.924, 5.278, 23.838], [1.139, 7.069, 15.671], [5.012, 1.493, 20.014], [8.932, 0.026, 23.848], [5.427, 0.026, 23.851], [5.424, 9.156, 22.378], [3.553, 6.276, 19.902], [3.674, 0.064, 21.894], [6.07, 2.992, 15.699], [0.179, 2.788, 22.089], [3.67, 6.566, 23.472], [1.927, 3.906, 22.375], [0.075, 0.184, 19.7], [0.179, 0.066, 21.89], [0.173, 8.04, 22.082], [5.431, 2.468, 23.898], [1.919, 7.718, 23.901], [7.152, 7.036, 18.203], [1.661, 6.542, 20.122], [8.838, 6.662, 20.066], [3.678, 1.319, 23.478], [10.488, 6.939, 18.175], [9.287, 9.304, 20.267], [8.949, 1.47, 19.62], [1.93, 2.468, 23.905], [5.425, 7.716, 23.9], [3.549, 4.746, 15.571], [10.155, 4.542, 17.857], [7.172, 6.569, 23.467], [7.015, 4.381, 18.068], [7.17, 5.314, 21.882], [5.664, 8.383, 18.455], [8.925, 9.156, 22.374], [0.179, 1.317, 23.478], [6.926, 7.842, 11.005], [1.774, 9.629, 20.232], [5.819, 0.907, 16.536], [7.181, 2.789, 22.084], [8.92, 7.718, 23.899], [5.476, 9.501, 20.267], [6.513, 9.453, 16.438], [1.923, 9.156, 22.375], [3.672, 8.039, 22.088], [2.849, 4.224, 13.158], [6.982, 8.008, 13.939], [1.924, 5.276, 23.848], [8.928, 2.469, 23.905], [7.328, 9.572, 18.753], [0.173, 6.57, 23.472], [5.187, 7.168, 14.068], [5.547, 6.843, 20.042], [6.93, 1.689, 18.076], [10.258, 6.04, 16.418], [0.132, 8.48, 13.213], [5.213, 4.633, 16.712], [4.461, 10.374, 17.815], [0.172, 0.505, 12.798], [9.725, 10.305, 15.294], [6.636, 0.836, 14.529], [1.973, 8.394, 14.479], [0.849, 4.567, 15.197], [5.537, 6.409, 15.893], [8.96, 2.521, 16.355], [0.677, 1.233, 17.418], [9.505, 3.399, 14.732], [3.907, 3.056, 19.412], [7.998, 9.011, 15.23], [4.233, 2.622, 17.519], [5.391, 4.043, 20.291], [3.699, 8.127, 18.935], [4.024, 4.979, 18.399], [1.711, 9.869, 16.161], [2.338, 3.887, 20.16], [10.096, 9.654, 17.92]]}, "structure_after_r2SCAN": {"cell_angstrom": [10.5, 10.5, 29.0], "elements": "O Si O O O Si Si Si Si O O Si O O O O Si O O O O O O Si O Si O O O O O Si O O O O Si O O Si O O Si O Si Si O O O Si Si Si Si O Si Si O Si O O O Si Si O O O O O O O O O O Hf O O O Hf Hf Hf O O O Hf O O O O Hf Hf Hf Hf O Hf Hf O O O O O Hf Hf O O O Hf Hf Hf O O O O O O O Hf O O O O O O O Hf O O Hf Hf Hf O O Hf O O O O Hf O O O O O O Hf Zr O O Ta O Zr O Zr O O Zr O O O O Zr Ta Zr O O O O O O O", "tags": "1001110111111100000110001101011101111010101110000101000111010000011100012222111221212111111121221122212122212222111211122112121221112211221122121111111111111111111111111", "positions_angstrom": [[5.049, 9.094, 12.278], [4.524, 10.298, 5.758], [1.972, 4.996, 6.304], [3.191, 0.137, 9.515], [5.355, 5.592, 12.936], [4.679, 4.238, 12.451], [3.104, 3.962, 6.875], [2.276, 5.802, 12.277], [6.031, 9.168, 10.987], [0.342, 7.809, 10.695], [5.34, 2.919, 13.084], [10.344, 7.31, 12.181], [8.882, 0.986, 12.076], [7.532, 2.56, 10.132], [4.598, 0.019, 7.396], [3.506, 0.895, 5.095], [0.924, 6.164, 6.77], [7.426, 4.479, 6.152], [9.435, 8.549, 8.468], [2.989, 7.07, 12.975], [3.707, 1.271, 11.784], [1.912, 10.171, 6.7], [0.801, 6.593, 8.339], [9.848, 1.529, 6.103], [0.706, 5.963, 12.578], [0.389, 10.635, 16.407], [3.828, 8.836, 5.534], [7.96, 3.382, 13.386], [4.62, 3.964, 6.207], [2.384, 2.623, 15.275], [4.532, 4.07, 10.853], [10.209, 7.38, 9.252], [3.237, 8.404, 8.053], [2.487, 2.738, 9.958], [8.849, 6.69, 12.189], [9.197, 7.935, 16.125], [2.636, 1.227, 10.571], [7.57, 10.186, 7.352], [4.04, 8.857, 14.581], [2.565, 8.672, 6.578], [6.644, 0.17, 11.066], [9.697, 3.078, 6.509], [6.689, 2.656, 13.992], [1.157, 0.805, 11.048], [7.905, 6.54, 10.876], [2.15, 1.126, 5.978], [9.974, 0.565, 7.416], [9.91, 5.659, 6.386], [6.497, 2.114, 6.739], [3.19, 4.185, 9.911], [7.138, 0.727, 6.168], [7.958, 1.09, 10.761], [8.919, 4.444, 6.857], [8.658, 4.427, 8.476], [4.135, 9.626, 8.681], [7.362, 4.038, 9.416], [5.298, 9.02, 9.561], [2.485, 4.132, 14.809], [6.092, 4.233, 8.354], [0.388, 2.48, 13.411], [2.488, 2.455, 6.874], [8.942, 10.105, 8.234], [6.124, 3.7, 6.81], [1.508, 7.546, 6.096], [8.492, 1.073, 5.323], [7.163, 5.115, 10.636], [8.78, 0.266, 9.659], [8.926, 6.519, 9.645], [3.309, 4.565, 8.34], [6.03, 0.002, 5.222], [0.724, 1.404, 5.246], [2.436, 5.414, 10.713], [3.905, 3.003, 21.827], [5.656, 4.12, 22.109], [0.409, 5.53, 21.627], [5.649, 5.491, 23.578], [9.103, 5.54, 15.129], [7.168, 0.817, 19.584], [7.304, 5.751, 19.502], [7.408, 1.537, 23.218], [7.406, 0.28, 21.636], [9.067, 4.319, 19.887], [2.154, 0.241, 23.59], [4.168, 0.183, 13.349], [7.403, 8.254, 21.819], [2.194, 10.346, 13.381], [2.846, 1.627, 18.861], [4.312, 1.002, 15.18], [9.048, 8.309, 18.382], [3.857, 10.429, 19.486], [0.221, 5.765, 19.478], [2.932, 1.386, 16.703], [3.894, 5.531, 21.627], [8.793, 3.235, 17.974], [9.159, 4.119, 22.111], [9.152, 5.494, 23.578], [1.394, 7.214, 15.591], [5.265, 1.684, 19.757], [9.161, 0.241, 23.588], [5.656, 0.242, 23.591], [5.653, 9.372, 22.118], [3.773, 6.487, 19.651], [3.902, 0.279, 21.634], [6.277, 3.192, 15.486], [0.408, 3.004, 21.829], [3.899, 6.782, 23.212], [2.156, 4.121, 22.115], [0.306, 0.403, 19.446], [0.407, 0.281, 21.63], [0.402, 8.255, 21.822], [5.659, 2.684, 23.638], [2.148, 7.934, 23.642], [7.392, 7.204, 17.945], [1.885, 6.746, 19.88], [9.05, 6.87, 19.859], [3.907, 1.534, 23.218], [10.678, 7.15, 17.963], [9.468, 9.546, 20.022], [9.166, 1.671, 19.375], [2.158, 2.684, 23.645], [5.654, 7.931, 23.64], [3.743, 4.881, 15.401], [10.361, 4.744, 17.63], [7.401, 6.784, 23.207], [7.232, 4.552, 17.821], [7.398, 5.53, 21.623], [5.875, 8.536, 18.139], [9.154, 9.372, 22.114], [0.408, 1.533, 23.218], [6.967, 7.848, 10.944], [1.994, 9.832, 19.975], [6.025, 1.103, 16.3], [7.41, 3.005, 21.824], [9.149, 7.934, 23.639], [5.706, 9.679, 20.007], [6.717, 9.651, 16.153], [2.152, 9.372, 22.115], [3.901, 8.255, 21.828], [2.948, 4.387, 13.052], [7.13, 8.17, 13.771], [2.152, 5.492, 23.589], [9.157, 2.684, 23.645], [7.512, 9.741, 18.456], [0.402, 6.786, 23.212], [5.319, 7.382, 13.926], [5.77, 7.035, 19.769], [7.176, 1.853, 17.811], [10.436, 6.226, 16.229], [0.113, 8.543, 13.204], [5.425, 4.834, 16.515], [4.673, 10.57, 17.566], [0.252, 0.685, 12.778], [9.955, 10.577, 15.067], [6.791, 1.044, 14.293], [2.082, 8.544, 14.353], [1.018, 4.764, 15.053], [5.63, 6.685, 15.799], [9.179, 2.762, 16.076], [0.848, 1.436, 17.308], [9.642, 3.677, 14.452], [4.135, 3.246, 19.192], [8.222, 9.199, 14.975], [4.46, 2.814, 17.305], [5.63, 4.247, 20.04], [3.915, 8.325, 18.678], [4.231, 5.159, 18.175], [1.884, 10.09, 16.009], [2.551, 4.076, 19.917], [10.26, 9.854, 17.687]]}, "run_times": ["melt and quench of 2 cells with the learned potential PET-MAD, 64 runs (169 atoms): 3,575 to 5,745 s each on 4 vCPUs (AMD EPYC).", "r²SCAN relaxation, 128 runs (169 atoms): 101 to 1,097 s each on 16 vCPUs (AMD EPYC, Intel Xeon).", "HSE06 single point, 4 runs (169 atoms): 649 to 826 s each on 16 vCPUs (AMD EPYC, Intel Xeon)."]}